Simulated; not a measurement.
{"formula": "Au5In", "space_group": "C2/m", "property": "Mössbauer parameters", "of": {"nucleus": "197Au"}, "method": {"name": "r²SCAN", "program": "dft", "known_error": "Those of linear gold(I) were 11 to 38% too small, and those of square-planar gold(III) up to 1.9 mm/s off, most of all where the measured one is near zero."}, "notes": ["Spin–orbit coupling is left out, which can move the gradients at and beside Au and In. In our tests it moved some heavy elements' by next to nothing, and Bi's in Bi₂Se₃ by over half.", "Where the asymmetry is near 1, the signs and Vzz's axis say little."], "structure": {"cell": {"a": 9.423, "b": 4.134, "c": 5.91, "beta": 109.4}, "sites": [["Au", "2a", 0, 0, 0], ["Au", "4i", 0.3295, 0, 0.669], ["Au", "4i", 0.3379, 0, 0.1674], ["In", "2c", 0, 0, 0.5]], "relaxed_in": "r²SCAN", "starting_structure": "a calculated one from the Alexandria database"}, "values": {"sites": {"Au1": {"isomer_shift_mm_per_s": null, "quadrupole_splitting_mm_per_s": 0.85, "Vzz_1e21_V_per_m2": 7.81, "asymmetry": 0.37, "Vzz_axis": "towards a neighbouring In"}, "Au2": {"isomer_shift_mm_per_s": null, "quadrupole_splitting_mm_per_s": 0.52, "Vzz_1e21_V_per_m2": 4.31, "asymmetry": 0.91, "Vzz_axis": "at 65° to its shortest bond (to Au)"}, "Au3": {"isomer_shift_mm_per_s": null, "quadrupole_splitting_mm_per_s": -0.65, "Vzz_1e21_V_per_m2": -6.02, "asymmetry": 0.28, "Vzz_axis": "at 90° to its shortest bond (to In)"}}}, "ground_state": {"method": "r²SCAN", "program": "dft", "energy_above_hull_meV_per_atom": 5, "magnetic_order": "none"}, "notes_on_the_results": {"notes": ["The parameters are for atoms at rest. Velocities are for the γ ray of 77.3 keV. The splitting has the sign of eQVzz, for the ground level's tabulated quadrupole moment Q of +547 mb (Stone, IAEA, INDC(NDS)-0833, 2021). A site's number counts its element's sites in the structure's order.", "At Au1 the isomer shift comes out as −0.53 mm/s.", "At Au2 the isomer shift comes out as −0.16 mm/s.", "At Au3 the isomer shift comes out as −0.30 mm/s.", "By Löwdin's projections in the DFT code, Au1's d orbitals hold 9.75 electrons, and dxy + dx²−y² − (dxz + dyz)/2 − dz² is +0.04, with z along the axis of Vzz; Au2's d orbitals hold 9.74 electrons, and dxy + dx²−y² − (dxz + dyz)/2 − dz² is +0.02, with z along the axis of Vzz; Au3's d orbitals hold 9.75 electrons, and dxy + dx²−y² − (dxz + dyz)/2 − dz² is −0.02, with z along the axis of Vzz. These counts move charge from anions to cations, so they compare only between sites with like neighbours, and to about 0.03 electron. A positive imbalance makes Vzz more positive, but uneven p orbitals, which aren't counted, often outweigh it.", "The isomer shift is against a source in Pt, from the density at the nucleus by a straight line that is fitted to the measured shifts of 12 sites. It misses those by nearly a fifth of their range, so the shift isn't given as a value."]}, "run_times": {"this_property": ["r²SCAN single point with electric field gradients (6 atoms, 3,840 k-points): 28 s on 16 vCPUs (Intel Xeon).", "r²SCAN single point with electric field gradients on a coarser k-mesh as a check (6 atoms, 1,755 k-points): 80 s on 4 vCPUs (Intel Xeon).", "r²SCAN single point (6 atoms, 972 k-points): 16 s on 16 vCPUs (AMD EPYC).", "Together these used 17 vCPU-minutes."]}}